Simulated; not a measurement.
{"material": "amorphous In₆₁Zn₃₉ oxide", "nominal_atomic_percent": {"In": 26.46, "O": 56.62, "Zn": 16.92}, "how_its_cells_were_made": "The learned potential PET-MAD-S 1.6 cooled 6 melts of about 98 atoms (starting temperature 3000 to 3400 K) at 67 to 220 K/ps, with its pressure corrected to DFT's, to 45% of their starting temperature, and then to 300 K in a few ps. VASP, in r²SCAN+rVV10 without spin, then relaxed each glass's atoms and volume at 0 K. Springs kept the hot anions from pairing. So fast a quench leaves more disorder than a real glass has, and the composition may really crystallise or unmix.", "cell": "Number 5 of 6. One cell's values scatter about the glass's.", "atoms_in_the_cell": {"In": 26, "O": 55, "Zn": 16}, "structure": {"method": "A learned potential's quench, last relaxed in r²SCAN+rVV10 by our DFT code.", "cubic_cell_side_angstrom": 10.754, "positions_angstrom": {"In": [[2.33, 6.57, 2.02], [10.18, 8.86, 3.24], [8.24, 1.0, 3.87], [5.8, 2.91, 5.2], [7.52, 5.06, 9.05], [7.9, 10.02, 0.93], [9.34, 2.36, 6.73], [10.51, 1.66, 1.71], [5.04, 6.06, 4.13], [7.65, 6.84, 1.47], [4.84, 4.32, 0.79], [2.31, 3.86, 6.11], [7.48, 8.2, 8.49], [9.63, 0.0, 8.94], [10.03, 5.53, 7.11], [2.13, 9.51, 0.64], [7.58, 4.06, 2.89], [1.68, 8.52, 7.84], [10.63, 4.38, 3.82], [7.45, 2.17, 10.18], [6.7, 0.38, 7.14], [2.44, 2.29, 0.2], [10.11, 5.1, 0.46], [2.62, 9.31, 4.25], [6.45, 9.01, 4.2], [2.09, 5.71, 9.34]], "O": [[8.56, 8.88, 4.68], [0.23, 3.81, 5.94], [9.2, 8.28, 1.56], [6.8, 10.45, 2.74], [1.56, 5.73, 3.8], [8.27, 6.78, 7.22], [3.0, 9.5, 6.44], [3.47, 7.74, 0.6], [6.71, 4.96, 1.25], [0.42, 10.13, 7.57], [8.3, 9.76, 7.3], [8.52, 4.1, 7.46], [5.09, 6.98, 6.01], [5.08, 1.85, 6.93], [8.71, 6.48, 10.28], [3.12, 4.25, 10.42], [2.22, 1.79, 6.39], [0.22, 4.94, 8.96], [9.21, 2.78, 3.14], [6.36, 8.32, 0.66], [0.63, 8.86, 4.97], [1.14, 2.66, 3.32], [6.02, 6.55, 8.93], [5.54, 9.45, 8.55], [5.88, 3.57, 9.63], [1.08, 6.69, 7.02], [4.38, 8.33, 3.6], [3.31, 7.3, 8.61], [6.66, 4.73, 4.69], [0.51, 3.26, 0.54], [10.02, 0.89, 5.35], [4.03, 2.5, 1.6], [8.67, 9.18, 9.88], [4.05, 10.38, 0.98], [3.88, 3.74, 4.72], [9.1, 0.95, 0.17], [3.42, 4.52, 7.72], [6.3, 0.68, 0.17], [8.02, 1.42, 8.35], [1.53, 8.6, 2.48], [0.99, 6.37, 0.43], [1.33, 0.66, 0.76], [3.3, 1.32, 9.22], [7.53, 1.75, 5.66], [10.72, 1.77, 8.33], [4.11, 5.55, 2.36], [6.89, 7.07, 3.52], [6.37, 2.3, 3.19], [9.25, 5.37, 2.35], [8.71, 3.77, 10.3], [2.92, 0.61, 4.11], [9.79, 6.01, 4.99], [0.91, 8.85, 9.84], [5.56, 10.15, 5.68], [9.63, 0.02, 2.66]], "Zn": [[0.81, 6.93, 5.1], [4.72, 8.71, 6.84], [3.1, 2.57, 3.31], [4.83, 7.75, 9.96], [4.75, 0.0, 9.91], [8.07, 6.84, 5.21], [9.82, 9.77, 6.05], [1.06, 1.33, 4.81], [10.41, 3.15, 9.49], [1.68, 0.91, 7.99], [4.8, 8.71, 1.74], [10.14, 7.93, 10.55], [4.39, 2.92, 8.48], [5.36, 1.01, 1.93], [3.79, 0.64, 5.95], [4.6, 6.05, 7.58]]}}, "density": {"method": "The volume that VASP's r²SCAN+rVV10 gave after the learned potential's quench.", "known_error": "It was 4% from the measured density (root mean square) in 45 oxide glasses and dense films.", "g_per_cm3": 6.56}, "thermal_conductivity": {"method": "Calculated by the harmonic theory of Allen and Feldman, in r²SCAN+rVV10 without spin, by our plane-wave PAW DFT code. That relaxed the cell's atoms again at its volume, to 0.003 eV/Å, and found its force constants by perturbation theory, at 500 eV and Γ. They were interpolated to 4×4×4 wavevectors, with the long-ranged forces of the Born charges. A mode's diffusivity sums its couplings to the others by the heat flux, and we gave that sum's delta function a Gaussian's standard deviation of 0.99 meV, which is four spacings of the lower half of the modes. The modes have Bose–Einstein statistics, and the structure is frozen at every temperature. Anharmonicity, the long free paths of sound waves, any electrons' heat and a film's interfaces are left out.", "known_error": "It usually reads low, and it failed its check on films. For about 55 bulk oxide glasses at room temperature, it gave a median 0.8 of the measured value, and 0.65 to 1.1 for eight in ten. About a quarter of those were measured as diffusivities, which we multiplied by our own heat capacities. For 19 oxide and nitride films the median was 0.8 too, but that range was 0.5 to 1.6, and it predicted the changes between one laboratory's films no better than assuming none. In–Zn and In–Ga–Zn oxides read 0.45 to 0.75, and no oxide of Hf or Zr could be checked. Other temperatures are nearly unchecked, and the cold values can be much lower still, as Si₃N₄'s was at 100 K.", "cautions": ["Some of these results are doubtful; see the notes after them."], "at_300_k_w_per_m_k": 0.841, "along_x_y_and_z_at_300_k_w_per_m_k": [0.897, 0.85, 0.776], "by_temperature_w_per_m_k": {"100 K": 0.491, "150 K": 0.635, "200 K": 0.732, "250 K": 0.797, "300 K": 0.841, "400 K": 0.893, "500 K": 0.92, "600 K": 0.936}, "notes_on_the_results": {"cautions": ["In this cell, the Bragg reflections are near or over our limit for a glass, so there may be some crystalline order."]}}, "dielectric_response": {"method": "Perturbation theory in r²SCAN+rVV10 by our DFT code, on a shifted 2×2×2 mesh, with the ions' part from the harmonic modes at Γ. One soft mode can dominate that part in a cell.", "known_error": "These weren't themselves checked against measurements. In 356 oxide cells both constants were a median 2% above those of a method in VASP, whose static constant erred by about 25% against measured oxides. That one was 1.6 to 1.8 times too high for five of nine films with much La or Zr, and only 0.4 to 0.6 of the four highest measured constants, those of Nb₂O₅, SrTa₂O₆, LaLuO₃ and a bismuth borate.", "electronic_dielectric_constant": 4.63, "static_dielectric_constant": 16.2, "mean_born_charges_e": {"In": 3.22, "O": -2.15, "Zn": 2.15}}, "notes_on_the_results": {"remarks": ["1 of the 6 melts showed Bragg peaks at first, and ended amorphous only when cooled again, faster."]}, "run_times": ["r²SCAN+rVV10 relaxation, perturbation theory with a field and Allen–Feldman sums in our DFT code (97 atoms): 598 s on 16 vCPUs (AMD EPYC)."]}